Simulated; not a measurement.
{"formula": "SiP2O7", "space_group": "P2_1/c", "property": "band gap", "method": {"name": "HSE06, without phonons or spin–orbit coupling, but for the values that name the coupling", "program": "dft"}, "notes": ["Coordinates of k are in the reciprocal axes of the conventional cell."], "structure": {"cell": {"a": 4.743, "b": 6.336, "c": 14.761, "beta": 90.08}, "sites": [["Si", "4e", 0.2501, 0.0827, 0.1352], ["P", "4e", 0.2544, 0.1912, 0.9274], ["P", "4e", 0.2616, 0.6057, 0.8316], ["O", "4e", 0.048, 0.7415, 0.3685], ["O", "4e", 0.0506, 0.634, 0.5913], ["O", "4e", 0.1631, 0.0071, 0.2472], ["O", "4e", 0.2879, 0.0634, 0.4107], ["O", "4e", 0.339, 0.1678, 0.0253], ["O", "4e", 0.4509, 0.2049, 0.6796], ["O", "4e", 0.4552, 0.0821, 0.863]], "relaxed_in": "r²SCAN", "starting_structure": "a measured one from the Crystallography Open Database"}, "values": {"band_gap_eV": 8.25, "gap_type": "indirect", "valence_top_at": "zone-boundary point k = (0, 0.5, 0)", "conduction_bottom_at": "Γ", "least_direct_gap_eV": 8.46, "least_direct_gap_at": "Γ", "band_gap_with_spin_orbit_eV": 8.25}, "ground_state": {"method": "r²SCAN", "program": "dft", "energy_above_hull_meV_per_atom": 0, "band_gap_eV": 7.01, "magnetic_order": "none"}, "notes_on_the_results": {"notes": ["Spin–orbit coupling doesn't change the gap in r²SCAN on this structure, and so is taken not to change HSE06's."], "on_the_method": {"known_error": "In our tests on 19 crystals other than halides to which it gave over 6 eV, HSE06 missed the measured gap, mostly an edge of absorption, by 0.65 eV on average, and was usually too narrow."}}, "run_times": {"this_property": ["HSE06 single point with band energies (40 atoms, 18 k-points, bands at 7 k-points): 50 s on 16 vCPUs (AMD EPYC).", "r²SCAN+SOC single point with band energies (40 atoms, 24 k-points, with a search for the band edges over many further k-points): 28 s on 16 vCPUs (AMD EPYC).", "Together these used 21 vCPU-minutes.", "Of these, the runs added for a study of the band edges with spin–orbit coupling (methods run: r²SCAN+SOC) used 7.5 vCPU-minutes.", "A calculation may also rest on runs that weren't added for it."]}}